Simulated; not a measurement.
{"formula": "Mg4Pt7Ga6", "space_group": "Im-3m", "property": "Bader charges", "method": {"name": "r²SCAN, with Bader's analysis of the density", "program": "our DFT code", "known_error": "In our tests on over 100 crystals, our DFT code's and VASP's mean charges of an element differed by 0.01 e in the median, and by about 0.3 e at most, in perchlorates, where our DFT code's match a calculation with all the electrons."}, "notes": ["Sites are numbered by element in the order of the structure's list, and are given only where an element's atoms differ by 0.05 e or more.", "A Bader charge is not an oxidation state: in a salt it's usually smaller, and in an alloy it also counts how the atoms share the space.", "Our own script averages the atoms' charges, and gives any maximum of the density on a bond between two like atoms of a non-metal or metalloid to those atoms.", "Electrons between the atoms, as in an electride, count as an atom's unless the density has a maximum there.", "The values leave out spin–orbit coupling."], "values": {"mean_charges_e": {"Mg": 1.65, "Pt": -1.27, "Ga": 0.38}, "charges_of_unlike_sites_e": {"Pt1": -1.46, "Pt2": -1.24}, "mean_basin_volumes_Å3": {"Mg": 5.8, "Pt": 23.1, "Ga": 14.9}}, "structure": {"cell": {"a": 8.188}, "sites": [["Mg", "8c", 0.25, 0.25, 0.25], ["Pt", "2a", 0, 0, 0], ["Pt", "12d", 0.25, 0, 0.5], ["Ga", "12e", 0.3094, 0, 0]], "relaxed_in": "r²SCAN", "starting_structure": "a calculated one from the Alexandria database"}, "ground_state": {"method": "r²SCAN", "program": "our DFT code", "energy_above_hull_meV_per_atom": 3, "magnetic_order": "none"}, "run_times": {"this_property": ["Our DFT code, r²SCAN single point with Bader charges (17 atoms, 7×7×7 k-mesh): 33 s on 4 vCPUs (Intel Xeon)."]}}